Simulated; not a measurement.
{"material": "amorphous La₀.₈Si₀.₂O₁.₆ on Si", "family": "amorphous insulators on silicon, germanium and other cubic channels", "design": {"channel": "Si", "host": "La", "guest": "Si", "share": 0.2, "nitrogen": 0}, "what": "one periodic stack of amorphous La₀.₈Si₀.₂O₁.₆ and Si(001), with two interfaces", "formula": "La32O80Si96", "method": "A stack is periodic, with two abrupt interfaces on Si(001), and has no native oxide, interlayer, hydrogen or fixed charge. The insulator has just enough extra anions to take the electrons of the faces' cut bonds. The insulator was melted and quenched between the faces by the learned potential PET-MAD, with every mass set to 25 u, under restraints that keep the channel whole, its back bonds free of anions, the anions apart and the film unpolarised. Then r²SCAN relaxed it for up to about eight steps at one k-point, with the channel's inner planes held, and lined up the two sides by the potentials at their atoms. The insulator's edges are medians over 6 cells of the glass alone, which PET-MAD quenched and r²SCAN relaxed. They are from PBE0 with 1/ε∞ of exact exchange, in one snapshot of PET-MAD's zero-point and 300 K vibrations. The channel's edges are HSE06's at r²SCAN's lattice, with the valence edge raised as spin–orbit coupling raises r²SCAN's. The code is our DFT code, but for the channel's lattice and spin–orbit shift and the glass's ε∞, which are VASP's.", "check_against_measurements": {"summary": "This method failed its check, against internal photoemission from one group on 12 channels and photoemission from seven groups on silicon. Between channels, a change in the insulator's conduction edge over the channel's valence edge was 0.68 eV off (root mean square), where 0.5 was allowed and predicting no change gives 0.70. A change of insulator was 0.69 eV off for electrons, against 0.64, and 0.87 for holes, against 0.92. Without silica, both were about twice as far off as predicting no change. Against internal photoemission, the conduction edges of insulators other than silica lay 0.5 eV too low on silicon, on average, and 0.5 eV too high on germanium. Barriers for holes were 0.7 eV too high on average, and Al₂O₃'s and HfO₂'s on silicon 0.9 to 2.3 eV too high. Nine of the alloy channels weren't compared, SiGe among them. The channel's gap, which the barrier for electrons subtracts, is unchecked, as are the density, the permittivity and the bonds.", "properties": {}}, "caveats": ["The potential feels no long-range field, and it sets where the ions near the interface end up, and so the interface's dipole. Melting eight pairs again in r²SCAN moved their mean barriers by up to 0.7 eV, and the standard errors leave that out.", "A stack has a gap if r²SCAN gives it over 0.3 eV at its one k-point. The others are averaged in, and the mean is unsound if they are the majority.", "By our own rule, a cell is partly crystallised if its cations' strongest Bragg peak is over half a perfect crystal's. Glassy ones have 0.15 to 0.4 of it, and some lie between.", "The hybrid's gaps of these glasses can miss those of real films by about 2 eV either way. Silica's is 9.9 eV against a measured 8.9 (Afanas'ev and Stesmans, 2000)."], "against_photoemission": "This very pair wasn't compared. In the check's AlLaO₃ on Si, the insulator's conduction edge over the channel's valence edge is within 0.1 eV of one group's measured value, and the barrier for holes is 0.36 eV above what follows from that group's gap of the insulator. In the check's LaLuO₃ on Si, the insulator's conduction edge over the channel's valence edge is 0.12 eV below one group's measured value, and the barrier for holes is 0.21 eV above what follows from that group's gap of the insulator. In the check's LaScO₃ on Si, the insulator's conduction edge over the channel's valence edge is 0.18 eV below one group's measured value, and the barrier for holes is within 0.1 eV of what follows from that group's gap of the insulator. This design may miss by another amount.", "this_stack": {"electron_barrier_ev": 2.776, "hole_barrier_ev": 1.945, "r2scan_gap_at_one_k_point_ev": 0.34}, "mean_of_all_stacks": {"electron_barrier_ev": 2.371, "hole_barrier_ev": 2.349, "percent_with_a_gap": 80.0}, "partly_crystallised": false, "strongest_bragg_peak_of_the_cations": 0.347, "mean_atom_of_the_channel_faces": {"bonds_to_insulator_anions": 1.875, "bonds_to_insulator_cations": 0.0, "bonds_along_the_face": 0.125, "share_with_under_four_bonds": 0.0}, "largest_force_left_ev_angstrom": 0.078, "quench_ps": 13.8, "structure_from_learned_potential": {"lattice_angstrom": [[10.88, 0.0, 0.0], [0.0, 10.88, 0.0], [0.0, 0.0, 31.703]], "sites_fractional": [["Si", 0.9825, 0.9651, 0.435], ["Si", 0.2559, 0.269, 0.4302], ["Si", 0.0127, 0.5169, 0.4259], ["Si", 0.2239, 0.7217, 0.43], ["Si", 0.5448, 0.043, 0.4268], ["Si", 0.7058, 0.2019, 0.4295], ["Si", 0.4707, 0.4702, 0.4316], ["Si", 0.77, 0.7608, 0.4262], ["Si", 0.126, 0.3778, 0.3842], ["Si", 0.3738, 0.1262, 0.3889], ["Si", 0.1237, 0.8704, 0.3873], ["Si", 0.372, 0.6185, 0.3872], ["Si", 0.6216, 0.3674, 0.3889], ["Si", 0.8761, 0.1189, 0.3914], ["Si", 0.6271, 0.8784, 0.3856], ["Si", 0.8761, 0.6245, 0.3824], ["Si", 0.9969, 0.2469, 0.3453], ["Si", 0.2505, 0.9991, 0.3453], ["Si", 0.0009, 0.7515, 0.3418], ["Si", 0.2504, 0.5, 0.3418], ["Si", 0.4965, 0.2488, 0.3436], ["Si", 0.7543, 0.0014, 0.3435], ["Si", 0.4985, 0.7493, 0.3447], ["Si", 0.7454, 0.4952, 0.3442], ["Si", 0.125, 0.125, 0.3003], ["Si", 0.375, 0.375, 0.3003], ["Si", 0.125, 0.625, 0.3003], ["Si", 0.375, 0.875, 0.3003], ["Si", 0.625, 0.125, 0.3003], ["Si", 0.875, 0.375, 0.3003], ["Si", 0.625, 0.625, 0.3003], ["Si", 0.875, 0.875, 0.3003], ["Si", 0.0, 0.0, 0.2574], ["Si", 0.25, 0.25, 0.2574], ["Si", 0.0, 0.5, 0.2574], ["Si", 0.25, 0.75, 0.2574], ["Si", 0.5, 0.0, 0.2574], ["Si", 0.75, 0.25, 0.2574], ["Si", 0.5, 0.5, 0.2574], ["Si", 0.75, 0.75, 0.2574], ["Si", 0.125, 0.375, 0.2145], ["Si", 0.375, 0.125, 0.2145], ["Si", 0.125, 0.875, 0.2145], ["Si", 0.375, 0.625, 0.2145], ["Si", 0.625, 0.375, 0.2145], ["Si", 0.875, 0.125, 0.2145], ["Si", 0.625, 0.875, 0.2145], ["Si", 0.875, 0.625, 0.2145], ["Si", 0.0, 0.25, 0.1716], ["Si", 0.25, 0.0, 0.1716], ["Si", 0.0, 0.75, 0.1716], ["Si", 0.25, 0.5, 0.1716], ["Si", 0.5, 0.25, 0.1716], ["Si", 0.75, 0.0, 0.1716], ["Si", 0.5, 0.75, 0.1716], ["Si", 0.75, 0.5, 0.1716], ["Si", 0.125, 0.125, 0.1287], ["Si", 0.375, 0.375, 0.1287], ["Si", 0.125, 0.625, 0.1287], ["Si", 0.375, 0.875, 0.1287], ["Si", 0.625, 0.125, 0.1287], ["Si", 0.875, 0.375, 0.1287], ["Si", 0.625, 0.625, 0.1287], ["Si", 0.875, 0.875, 0.1287], ["Si", 0.0006, 0.9988, 0.0843], ["Si", 0.2522, 0.2469, 0.0845], ["Si", 0.0016, 0.4963, 0.0856], ["Si", 0.2506, 0.7477, 0.0855], ["Si", 0.502, 0.9983, 0.0871], ["Si", 0.7484, 0.2509, 0.0863], ["Si", 0.5028, 0.4963, 0.084], ["Si", 0.7511, 0.7481, 0.0848], ["Si", 0.1249, 0.3689, 0.0415], ["Si", 0.3816, 0.1198, 0.0427], ["Si", 0.125, 0.8696, 0.0408], ["Si", 0.3758, 0.6218, 0.0421], ["Si", 0.6261, 0.3675, 0.0397], ["Si", 0.8703, 0.1261, 0.0435], ["Si", 0.6251, 0.8763, 0.0436], ["Si", 0.8706, 0.615, 0.0422], ["Si", 0.9766, 0.2636, 0.9995], ["Si", 0.2769, 0.9768, 0.0008], ["Si", 0.0173, 0.7143, 0.0011], ["Si", 0.237, 0.5093, 0.9996], ["Si", 0.5239, 0.2179, 0.997], ["Si", 0.7343, 0.014, 0.0001], ["Si", 0.4848, 0.7671, 0.0019], ["Si", 0.7671, 0.474, 0.996], ["O", 0.8581, 0.3773, 0.8252], ["La", 0.4176, 0.8136, 0.5908], ["La", 0.5342, 0.6506, 0.8021], ["Si", 0.8583, 0.9977, 0.5892], ["La", 0.8146, 0.1256, 0.6801], ["O", 0.7208, 0.4604, 0.5996], ["O", 0.3703, 0.9851, 0.7375], ["O", 0.895, 0.5828, 0.8819], ["O", 0.5473, 0.1291, 0.8159], ["O", 0.0614, 0.4553, 0.7742], ["O", 0.9154, 0.8653, 0.5726], ["La", 0.3307, 0.4153, 0.6695], ["O", 0.4613, 0.4533, 0.7952], ["O", 0.2696, 0.6017, 0.8535], ["Si", 0.9101, 0.0347, 0.8573], ["La", 0.215, 0.1056, 0.707], ["La", 0.0977, 0.5857, 0.9083], ["O", 0.1385, 0.8891, 0.7093], ["O", 0.2197, 0.9195, 0.5676], ["Si", 0.0908, 0.5401, 0.7325], ["O", 0.7022, 0.5372, 0.7853], ["O", 0.3378, 0.8217, 0.8256], ["O", 0.3645, 0.3327, 0.8734], ["O", 0.3794, 0.8711, 0.9849], ["O", 0.167, 0.2786, 0.6614], ["La", 0.0868, 0.794, 0.53], ["O", 0.0919, 0.3847, 0.8837], ["O", 0.9267, 0.0254, 0.8057], ["O", 0.6304, 0.1146, 0.9806], ["O", 0.9348, 0.4493, 0.4612], ["O", 0.2821, 0.7754, 0.4727], ["Si", 0.6156, 0.3548, 0.6031], ["O", 0.2244, 0.4715, 0.6032], ["La", 0.9348, 0.4823, 0.6037], ["O", 0.5709, 0.6483, 0.8764], ["O", 0.918, 0.3049, 0.6479], ["O", 0.3652, 0.3676, 0.4449], ["O", 0.777, 0.8019, 0.776], ["O", 0.7059, 0.6964, 0.4658], ["O", 0.203, 0.1653, 0.5696], ["La", 0.5034, 0.4726, 0.9127], ["O", 0.3931, 0.2313, 0.6927], ["Si", 0.21, 0.6185, 0.6016], ["La", 0.5789, 0.1297, 0.8926], ["La", 0.619, 0.089, 0.5402], ["O", 0.5177, 0.7178, 0.7347], ["O", 0.5004, 0.8461, 0.6555], ["O", 0.2646, 0.6621, 0.5558], ["O", 0.805, 0.9478, 0.962], ["La", 0.0222, 0.962, 0.9379], ["O", 0.608, 0.9123, 0.8903], ["O", 0.881, 0.9249, 0.7036], ["Si", 0.273, 0.05, 0.589], ["La", 0.9951, 0.8578, 0.7631], ["O", 0.0985, 0.7336, 0.815], ["O", 0.8796, 0.3742, 0.9827], ["O", 0.8747, 0.8598, 0.4417], ["La", 0.339, 0.786, 0.7078], ["O", 0.1121, 0.6233, 0.4444], ["O", 0.7783, 0.1985, 0.7589], ["O", 0.2068, 0.1969, 0.7859], ["O", 0.6443, 0.3444, 0.8791], ["La", 0.4087, 0.4667, 0.5468], ["Si", 0.2206, 0.7423, 0.8432], ["La", 0.7754, 0.4415, 0.5094], ["La", 0.2686, 0.4087, 0.8143], ["O", 0.278, 0.4641, 0.9528], ["O", 0.4669, 0.2639, 0.9526], ["O", 0.4834, 0.4186, 0.6166], ["O", 0.0385, 0.9854, 0.4815], ["O", 0.3794, 0.0498, 0.8836], ["O", 0.5095, 0.5273, 0.4766], ["O", 0.7262, 0.2298, 0.4791], ["La", 0.0387, 0.1866, 0.5247], ["O", 0.6427, 0.2306, 0.6302], ["O", 0.5898, 0.8677, 0.5437], ["O", 0.0209, 0.1996, 0.9563], ["O", 0.9692, 0.7479, 0.9539], ["O", 0.2743, 0.0217, 0.6401], ["O", 0.07, 0.6688, 0.6011], ["La", 0.6471, 0.3364, 0.8016], ["O", 0.7228, 0.9777, 0.6104], ["O", 0.8619, 0.6096, 0.5451], ["O", 0.5185, 0.6384, 0.5543], ["O", 0.178, 0.2268, 0.4696], ["La", 0.6933, 0.7946, 0.7001], ["O", 0.425, 0.0475, 0.5809], ["La", 0.7422, 0.7523, 0.9133], ["O", 0.647, 0.0113, 0.7108], ["La", 0.9809, 0.241, 0.7902], ["O", 0.5869, 0.3189, 0.5526], ["O", 0.5392, 0.718, 0.9577], ["O", 0.0458, 0.4608, 0.6905], ["La", 0.5127, 0.7639, 0.4876], ["O", 0.8906, 0.9007, 0.8788], ["La", 0.859, 0.3611, 0.8965], ["La", 0.8893, 0.5875, 0.8063], ["O", 0.0371, 0.0918, 0.8766], ["O", 0.0079, 0.215, 0.7165], ["O", 0.1866, 0.7927, 0.8912], ["La", 0.7031, 0.0124, 0.7828], ["O", 0.8211, 0.7126, 0.646], ["O", 0.7962, 0.131, 0.863], ["O", 0.953, 0.0376, 0.6266], ["O", 0.1268, 0.6128, 0.9879], ["La", 0.7288, 0.7253, 0.5803], ["La", 0.0052, 0.8325, 0.6518], ["La", 0.2321, 0.2399, 0.9175], ["O", 0.288, 0.6828, 0.6395], ["La", 0.3498, 0.0498, 0.809], ["O", 0.7154, 0.5152, 0.9504], ["La", 0.5007, 0.0729, 0.6612], ["La", 0.4183, 0.8432, 0.9032], ["O", 0.2378, 0.5624, 0.7277], ["Si", 0.0337, 0.3142, 0.6787], ["O", 0.9328, 0.3557, 0.5469], ["O", 0.8426, 0.09, 0.5497], ["O", 0.5265, 0.9998, 0.4754], ["O", 0.9993, 0.6566, 0.7337], ["O", 0.2237, 0.0341, 0.9577]]}, "structure_after_r2scan": {"lattice_angstrom": [[10.88, 0.0, 0.0], [0.0, 10.88, 0.0], [0.0, 0.0, 31.703]], "sites_fractional": [["Si", 0.9831, 0.9711, 0.4355], ["Si", 0.2588, 0.2735, 0.43], ["Si", 0.0148, 0.5191, 0.4272], ["Si", 0.2239, 0.7253, 0.4297], ["Si", 0.5459, 0.0495, 0.4259], ["Si", 0.7032, 0.2106, 0.4292], ["Si", 0.4713, 0.4765, 0.4319], ["Si", 0.7726, 0.765, 0.4281], ["Si", 0.125, 0.3798, 0.3833], ["Si", 0.3738, 0.1277, 0.3872], ["Si", 0.1225, 0.8741, 0.3874], ["Si", 0.3725, 0.6227, 0.387], ["Si", 0.621, 0.3736, 0.3882], ["Si", 0.8752, 0.124, 0.3921], ["Si", 0.6275, 0.88, 0.3853], ["Si", 0.8761, 0.6274, 0.3826], ["Si", 0.997, 0.2473, 0.3454], ["Si", 0.2498, 0.9996, 0.3451], ["Si", 0.0021, 0.7528, 0.3425], ["Si", 0.2515, 0.5015, 0.3423], ["Si", 0.4977, 0.2514, 0.3436], ["Si", 0.7563, 0.0032, 0.3442], ["Si", 0.4999, 0.7504, 0.3448], ["Si", 0.747, 0.4975, 0.3444], ["Si", 0.125, 0.125, 0.3003], ["Si", 0.375, 0.375, 0.3003], ["Si", 0.125, 0.625, 0.3003], ["Si", 0.375, 0.875, 0.3003], ["Si", 0.625, 0.125, 0.3003], ["Si", 0.875, 0.375, 0.3003], ["Si", 0.625, 0.625, 0.3003], ["Si", 0.875, 0.875, 0.3003], ["Si", 0.0, 0.0, 0.2574], ["Si", 0.25, 0.25, 0.2574], ["Si", 0.0, 0.5, 0.2574], ["Si", 0.25, 0.75, 0.2574], ["Si", 0.5, 0.0, 0.2574], ["Si", 0.75, 0.25, 0.2574], ["Si", 0.5, 0.5, 0.2574], ["Si", 0.75, 0.75, 0.2574], ["Si", 0.125, 0.375, 0.2145], ["Si", 0.375, 0.125, 0.2145], ["Si", 0.125, 0.875, 0.2145], ["Si", 0.375, 0.625, 0.2145], ["Si", 0.625, 0.375, 0.2145], ["Si", 0.875, 0.125, 0.2145], ["Si", 0.625, 0.875, 0.2145], ["Si", 0.875, 0.625, 0.2145], ["Si", 0.0, 0.25, 0.1716], ["Si", 0.25, 0.0, 0.1716], ["Si", 0.0, 0.75, 0.1716], ["Si", 0.25, 0.5, 0.1716], ["Si", 0.5, 0.25, 0.1716], ["Si", 0.75, 0.0, 0.1716], ["Si", 0.5, 0.75, 0.1716], ["Si", 0.75, 0.5, 0.1716], ["Si", 0.125, 0.125, 0.1287], ["Si", 0.375, 0.375, 0.1287], ["Si", 0.125, 0.625, 0.1287], ["Si", 0.375, 0.875, 0.1287], ["Si", 0.625, 0.125, 0.1287], ["Si", 0.875, 0.375, 0.1287], ["Si", 0.625, 0.625, 0.1287], ["Si", 0.875, 0.875, 0.1287], ["Si", 0.9995, 0.0003, 0.0852], ["Si", 0.2518, 0.2484, 0.085], ["Si", 0.0011, 0.4977, 0.086], ["Si", 0.2505, 0.7486, 0.0859], ["Si", 0.5018, 0.9988, 0.0867], ["Si", 0.7485, 0.2515, 0.0869], ["Si", 0.5031, 0.4965, 0.0848], ["Si", 0.7509, 0.7487, 0.0852], ["Si", 0.1249, 0.3716, 0.0424], ["Si", 0.3818, 0.1251, 0.0429], ["Si", 0.124, 0.8732, 0.0423], ["Si", 0.3765, 0.6216, 0.0433], ["Si", 0.6275, 0.3705, 0.0408], ["Si", 0.8712, 0.1279, 0.0445], ["Si", 0.6267, 0.8761, 0.0433], ["Si", 0.8712, 0.6174, 0.0426], ["Si", 0.9791, 0.2647, 0.0008], ["Si", 0.2764, 0.9795, 0.0026], ["Si", 0.0174, 0.7204, 0.0024], ["Si", 0.2352, 0.5135, 0.0008], ["Si", 0.5257, 0.2243, 0.9975], ["Si", 0.7351, 0.0181, 0.001], ["Si", 0.4846, 0.7654, 0.0024], ["Si", 0.77, 0.4747, 0.997], ["O", 0.8583, 0.4047, 0.823], ["La", 0.4272, 0.8414, 0.5902], ["La", 0.5353, 0.679, 0.8012], ["Si", 0.865, 0.024, 0.5853], ["La", 0.8227, 0.1568, 0.6767], ["O", 0.7295, 0.4844, 0.5972], ["O", 0.3772, 0.0142, 0.7379], ["O", 0.8988, 0.6051, 0.8816], ["O", 0.553, 0.1511, 0.8161], ["O", 0.0685, 0.4839, 0.7743], ["O", 0.9259, 0.892, 0.5699], ["La", 0.3347, 0.4454, 0.6697], ["O", 0.4631, 0.4812, 0.7945], ["O", 0.2593, 0.6253, 0.8524], ["Si", 0.9147, 0.0581, 0.8575], ["La", 0.2215, 0.1346, 0.7067], ["La", 0.0996, 0.5984, 0.9085], ["O", 0.1448, 0.9183, 0.7077], ["O", 0.2258, 0.9479, 0.5671], ["Si", 0.0985, 0.5696, 0.7328], ["O", 0.7041, 0.5677, 0.7836], ["O", 0.336, 0.8485, 0.829], ["O", 0.3601, 0.358, 0.8735], ["O", 0.3782, 0.8712, 0.9899], ["O", 0.1755, 0.3047, 0.6597], ["La", 0.097, 0.8168, 0.5291], ["O", 0.0838, 0.3977, 0.8866], ["O", 0.9254, 0.0538, 0.8057], ["O", 0.6311, 0.1195, 0.9828], ["O", 0.9358, 0.4478, 0.4608], ["O", 0.2813, 0.7836, 0.4717], ["Si", 0.6246, 0.3792, 0.6034], ["O", 0.2326, 0.498, 0.6015], ["La", 0.9447, 0.5134, 0.6031], ["O", 0.5843, 0.6639, 0.8748], ["O", 0.9267, 0.3383, 0.6472], ["O", 0.3677, 0.3713, 0.4431], ["O", 0.7808, 0.8334, 0.7729], ["O", 0.7074, 0.7009, 0.4674], ["O", 0.213, 0.1945, 0.5695], ["La", 0.5044, 0.4934, 0.9116], ["O", 0.3998, 0.2631, 0.6936], ["Si", 0.2209, 0.6456, 0.6003], ["La", 0.584, 0.1525, 0.8915], ["La", 0.6224, 0.1074, 0.5381], ["O", 0.5238, 0.7533, 0.7348], ["O", 0.5092, 0.8725, 0.6541], ["O", 0.2776, 0.689, 0.5548], ["O", 0.8089, 0.9539, 0.9635], ["La", 0.0273, 0.9675, 0.9355], ["O", 0.599, 0.9347, 0.8965], ["O", 0.8873, 0.9543, 0.6997], ["Si", 0.281, 0.0773, 0.5883], ["La", 0.996, 0.8871, 0.7605], ["O", 0.0958, 0.7709, 0.8149], ["O", 0.8803, 0.3729, 0.9836], ["O", 0.8757, 0.8655, 0.4426], ["La", 0.3458, 0.8161, 0.706], ["O", 0.115, 0.6244, 0.4442], ["O", 0.7823, 0.2275, 0.7566], ["O", 0.2099, 0.2215, 0.7855], ["O", 0.6425, 0.3661, 0.8773], ["La", 0.4153, 0.489, 0.549], ["Si", 0.2155, 0.769, 0.8442], ["La", 0.777, 0.4595, 0.5121], ["La", 0.2722, 0.433, 0.8126], ["O", 0.2772, 0.4715, 0.9541], ["O", 0.4737, 0.276, 0.9533], ["O", 0.494, 0.4436, 0.6182], ["O", 0.0412, 0.9948, 0.4812], ["O", 0.3768, 0.0811, 0.8841], ["O", 0.5075, 0.5354, 0.4767], ["O", 0.7145, 0.2444, 0.4785], ["La", 0.0447, 0.2082, 0.5265], ["O", 0.6547, 0.2593, 0.6322], ["O", 0.5933, 0.8889, 0.5415], ["O", 0.0335, 0.1967, 0.9602], ["O", 0.9714, 0.7563, 0.9555], ["O", 0.2824, 0.0488, 0.6394], ["O", 0.0816, 0.6973, 0.6001], ["La", 0.6488, 0.3666, 0.7991], ["O", 0.7299, 0.0026, 0.6062], ["O", 0.8738, 0.6324, 0.5429], ["O", 0.5298, 0.6592, 0.5534], ["O", 0.181, 0.2317, 0.4691], ["La", 0.6997, 0.8204, 0.6971], ["O", 0.433, 0.0754, 0.58], ["La", 0.7379, 0.7717, 0.913], ["O", 0.654, 0.0394, 0.7071], ["La", 0.9812, 0.2684, 0.7883], ["O", 0.5917, 0.3382, 0.5538], ["O", 0.5299, 0.7205, 0.9567], ["O", 0.0608, 0.4886, 0.6903], ["La", 0.5119, 0.7749, 0.488], ["O", 0.8853, 0.9238, 0.8779], ["La", 0.856, 0.385, 0.8947], ["La", 0.8913, 0.6157, 0.8054], ["O", 0.048, 0.1018, 0.8765], ["O", 0.0159, 0.244, 0.7151], ["O", 0.1813, 0.8136, 0.8931], ["La", 0.7044, 0.0408, 0.7784], ["O", 0.8322, 0.7384, 0.6427], ["O", 0.8089, 0.1606, 0.8678], ["O", 0.9597, 0.0708, 0.6217], ["O", 0.1265, 0.6182, 0.9903], ["La", 0.7398, 0.7525, 0.577], ["La", 0.0139, 0.8661, 0.6486], ["La", 0.2316, 0.2504, 0.9153], ["O", 0.2992, 0.7065, 0.6386], ["La", 0.3531, 0.0756, 0.8086], ["O", 0.7172, 0.5201, 0.9522], ["La", 0.5054, 0.1046, 0.6602], ["La", 0.4041, 0.8797, 0.907], ["O", 0.2452, 0.5952, 0.7289], ["Si", 0.0437, 0.3431, 0.6775], ["O", 0.9406, 0.3786, 0.5475], ["O", 0.8475, 0.1124, 0.5449], ["O", 0.5221, 0.0099, 0.4741], ["O", 0.0032, 0.683, 0.7338], ["O", 0.2339, 0.0279, 0.9569]]}, "definitions": "The barrier for holes is the channel's valence edge less the insulator's, and that for electrons is the insulator's conduction edge less the channel's. By our own rule, the glass's valence edge passes over one filled level for every 20 anions, which in oxides usually puts it 0.2 to 0.7 eV under the highest, and with nitrogen can put it further. Its conduction edge passes over up to as many empty levels that are spread over fewer than ten atoms.", "run_times": ["r²SCAN and HSE06 on the channel's crystal in our DFT code (8 atoms): 26 s on 16 vCPUs (Intel Xeon).", "melt, quench and vibrations of the glass with PET-MAD, 6 runs (91 atoms): 763 to 1,144 s each on 4 vCPUs (Intel Xeon).", "r²SCAN relaxation of the glass in our DFT code, 6 runs (91 atoms): 180 to 575 s each on 16 vCPUs (AMD EPYC, Intel Xeon).", "levels of the glass in our DFT code, once with HSE06 and twice with dielectric-dependent PBE0, 6 runs (91 atoms): 192 to 446 s each on 16 vCPUs (AMD EPYC, Intel Xeon).", "melt and quench of the insulator on the channel with PET-MAD, 10 runs (208 atoms): 545 to 1,108 s each on 16 vCPUs (AMD EPYC, Intel Xeon).", "r²SCAN relaxation of the stack in our DFT code, 10 runs (208 atoms): 118 to 236 s each on 16 vCPUs (AMD EPYC, Intel Xeon)."]}